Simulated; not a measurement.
{"formula": "NiRh2S2", "space_group": "Ibam", "property": "band gap", "method": {"name": "HSE06, without phonons or spin–orbit coupling", "program": "dft", "known_error": "In our tests HSE06 closed several narrow gaps, of up to 0.3 eV, and an optical one of 0.75 eV. A zero can also be false where the real crystal has a lower symmetry."}, "notes": ["The calculation keeps the crystal's symmetry, so it could miss a gap that needs orbitals or charges to order, or atoms to pair."], "values": {"band_gap_eV": 0.0}, "structure": {"cell": {"a": 5.782, "b": 9.826, "c": 4.745}, "sites": [["Ni", "4a", 0, 0, 0.25], ["Rh", "8j", 0.1184, 0.3779, 0], ["S", "8j", 0.2301, 0.1424, 0]], "relaxed_in": "r²SCAN", "starting_structure": "a calculated one from the Alexandria database"}, "ground_state": {"method": "r²SCAN", "program": "dft", "energy_above_hull_meV_per_atom": 109, "band_gap_eV": 0.0, "magnetic_order": "none"}, "notes_on_the_results": {"notes": ["The valence and conduction bands overlap, by at least 0.08 eV."]}, "run_times": {"this_property": ["HSE06 single point with band energies (10 atoms, 135 k-points, bands at 12 k-points): 35 s on 16 vCPUs (AMD EPYC).", "HSE06 single point (10 atoms, 135 k-points): 25 s on 16 vCPUs (AMD EPYC).", "Together these used 16 vCPU-minutes."]}}